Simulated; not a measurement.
{"series": "Exchange of hydroxide, oxide or water for HF, to give M(IV) with 5 × fluoride, at a net charge of −1", "what_changes": "the element M", "about": "These values are gathered from the members' own records, and the series may have further members that aren't given here. A pair of members is compared in the methods that have both. The methods disagree on it if two put it in opposite orders, each by more than any stated margin, and it's otherwise too close to tell if one is within that margin. Signs are counted likewise. A percentage is null where the mean size is within the margin. Agreement between methods doesn't show that they're right.", "quantities": [{"quantity": "log₁₀ K of exchange, with 12 outer waters", "methods_and_checks": ["Single points in def2-TZVPD and SMD water, with any CCSD(T) in a local approximation (DLPNO) and near its basis limit, on B3LYP-D4's structures and vibrations of the lowest forms that a learned potential proposed, at 25 °C. Any CCSD(T) has ωB97M-V's outer waters. All methods share their arrangements, which scatter by about 6 kJ/mol a solute, so small differences between members may be chance. We found too few measured constants of this sort to check it. As a rough guide, this is the check of our binding constants. Against 553 binding constants that were measured, or follow from measured constants, ωB97M-V's values with 12 outer waters were 2.5 powers of ten off on average (50% of their mean size), with a mean error of +1.8."], "members": [{"member": "Si", "note": "[SiF₄(OH)(H₂O)]⁻ + HF ⇌ [SiF₅(H₂O)]⁻ + H₂O.", "ωB97M-V": 6.4, "PBE0-D3(BJ)": 5.8, "r²SCAN-D4": 5.3}, {"member": "Ge", "note": "[GeF₄(OH)(H₂O)]⁻ + HF ⇌ [GeF₅(H₂O)]⁻ + H₂O.", "ωB97M-V": 4.0, "PBE0-D3(BJ)": 4.3, "r²SCAN-D4": 3.3, "CCSD(T)": 3.6}], "agreement": {"margin": 0.5, "all methods": {"on_each_member's_sign": {"agree": 2, "disagree": 0}, "on_each_pair's_order": {"agree": 1, "disagree": 0}}, "PBE0-D3(BJ) against ωB97M-V": {"on_each_member's_sign": {"agree": 2, "disagree": 0}, "on_each_pair's_order": {"agree": 1, "disagree": 0}, "mean_difference": -0.15, "mean_absolute_difference_as_percent_of_the_mean_size": 8.7, "mean_absolute_difference_in_changes_between_members_as_percent_of_their_mean_size": 37.5}, "r²SCAN-D4 against ωB97M-V": {"on_each_member's_sign": {"agree": 2, "disagree": 0}, "on_each_pair's_order": {"agree": 1, "disagree": 0}, "mean_difference": -0.9, "mean_absolute_difference_as_percent_of_the_mean_size": 17.3, "mean_absolute_difference_in_changes_between_members_as_percent_of_their_mean_size": 16.7}}}, {"quantity": "log₁₀ K of exchange, with no outer waters", "methods_and_checks": ["Single points in def2-TZVPD and SMD water, with any CCSD(T) in a local approximation (DLPNO) and near its basis limit, on B3LYP-D4's structures and vibrations of the lowest forms that a learned potential proposed, at 25 °C. Each species' form was chosen by ωB97M-V, allowing for outer waters, and so needn't be its lowest without them, or in another method. We found too few measured constants of this sort to check it. As a rough guide, this is the check of our binding constants. Against 553 binding constants that were measured, or follow from measured constants, ωB97M-V's values with no outer waters were 9.3 powers of ten off on average (185% of their mean size), with a mean error of +9.3."], "members": [{"member": "Si", "note": "[SiF₄(OH)]⁻ + HF ⇌ [SiF₅(H₂O)]⁻.", "ωB97M-V": 4.4, "PBE0-D3(BJ)": 3.3, "r²SCAN-D4": 5.0, "LC-ωPBE-D3(BJ)": 3.7, "CCSD(T)": 3.3}, {"member": "Ge", "note": "[GeF₄(OH)(H₂O)]⁻ + HF ⇌ [GeF₅(H₂O)]⁻ + H₂O.", "ωB97M-V": 6.8, "PBE0-D3(BJ)": 6.7, "r²SCAN-D4": 7.3, "LC-ωPBE-D3(BJ)": 7.0, "CCSD(T)": 6.4}], "agreement": {"margin": 0.5, "all methods": {"on_each_member's_sign": {"agree": 2, "disagree": 0}, "on_each_pair's_order": {"agree": 1, "disagree": 0}}, "PBE0-D3(BJ) against ωB97M-V": {"on_each_member's_sign": {"agree": 2, "disagree": 0}, "on_each_pair's_order": {"agree": 1, "disagree": 0}, "mean_difference": -0.6, "mean_absolute_difference_as_percent_of_the_mean_size": 10.7, "mean_absolute_difference_in_changes_between_members_as_percent_of_their_mean_size": 41.7}, "r²SCAN-D4 against ωB97M-V": {"on_each_member's_sign": {"agree": 2, "disagree": 0}, "on_each_pair's_order": {"agree": 1, "disagree": 0}, "mean_difference": 0.55, "mean_absolute_difference_as_percent_of_the_mean_size": 9.8, "mean_absolute_difference_in_changes_between_members_as_percent_of_their_mean_size": 4.2}, "LC-ωPBE-D3(BJ) against ωB97M-V": {"on_each_member's_sign": {"agree": 2, "disagree": 0}, "on_each_pair's_order": {"agree": 1, "disagree": 0}, "mean_difference": -0.25, "mean_absolute_difference_as_percent_of_the_mean_size": 8.0, "mean_absolute_difference_in_changes_between_members_as_percent_of_their_mean_size": 37.5}, "CCSD(T) against ωB97M-V": {"on_each_member's_sign": {"agree": 2, "disagree": 0}, "on_each_pair's_order": {"agree": 1, "disagree": 0}, "mean_difference": -0.75, "mean_absolute_difference_as_percent_of_the_mean_size": 13.4, "mean_absolute_difference_in_changes_between_members_as_percent_of_their_mean_size": 29.2}}}, {"quantity": "the product's shortest bond from the centre to that ligand, in Å", "methods_and_checks": ["B3LYP-D4 in C-PCM water, with no outer waters. Each species' form was chosen by ωB97M-V, allowing for outer waters, and so needn't be its lowest without them, or in another method."], "members": [{"member": "Si", "note": "In [SiF₅(H₂O)]⁻.", "B3LYP-D4": 1.667}, {"member": "Ge", "note": "In [GeF₅(H₂O)]⁻.", "B3LYP-D4": 1.8}]}]}